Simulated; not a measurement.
{"formula": "Cs2V2O5", "space_group": "C2/m", "property": "band gap", "method": {"name": "HSE06, without phonons or spin–orbit coupling", "program": "dft", "known_error": "In our tests on seven magnetic oxides of Ti or V, HSE06's gap was 0.9 to 2.2 eV wider than the measured one."}, "notes": ["Whether the gap is direct is judged in the zone of the magnetic cell, which is twice as large as the crystal's primitive cell and folds its bands.", "Excitations within a partly filled d shell can absorb light far below this gap.", "The remaining notes are on the crystal's structure and ground state.", "r²SCAN+U can choose the wrong magnetic order, or give one to a crystal that really has none.", "A U can give moments to a compound with one d electron that really has none, as it does the metal SrVO₃, and VO₂, whose ions really pair."], "structure": {"cell": {"a": 11.048, "b": 3.883, "c": 7.513, "beta": 102.24}, "sites": [["Cs", "4i", 0.3995, 0, 0.6647], ["V", "4i", 0.1482, 0, 0.9143], ["O", "2a", 0, 0, 0], ["O", "4i", 0.1233, 0, 0.6879], ["O", "4i", 0.3211, 0, 0.0274]], "relaxed_in": "r²SCAN+U (U = 1 eV on V)", "starting_structure": "a calculated one from the Open Quantum Materials Database"}, "values": {"band_gap_eV": 3.18, "gap_type": "indirect", "least_direct_gap_eV": 3.3, "sizes_of_the_largest_moments_within_atomic_spheres_μB": {"V": 0.71}}, "ground_state": {"method": "r²SCAN+U", "program": "dft", "energy_above_hull_meV_per_atom": 44, "band_gap_eV": 1.66, "magnetic_order": "antiferromagnetic"}, "run_times": {"this_property": ["HSE06 single point with band energies (18 atoms, 30 k-points, bands at 9 k-points, spin-polarised): 89 s on 16 vCPUs (Intel Xeon)."]}}